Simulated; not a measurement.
{"formula": "IrSbSe", "space_group": "P2_13", "property": "Seebeck coefficient against doping and temperature", "of": {"carriers": "holes"}, "method": {"name": "Boltzmann equation at a constant relaxation time, on HSE06's bands with spin–orbit coupling, as our own script fitted them to its levels and r²SCAN's", "program": "The DFT code and BoltzTraP2 26.3.1", "known_error": "In our only tests with gaps over 1 eV in r²SCAN, on three oxides and TiCoSb, whose gaps reach 2.2 eV, it fell short of all 14 measured coefficients, typically by a third."}, "notes": ["BoltzTraP2 interpolated the bands from 264 k-points that symmetry leaves distinct, and misses further points near the edges by about 3 meV.", "Each mass is that of one parabolic band with as many holes and the same conductivity or Seebeck coefficient.", "While one sign of carrier conducts, the coefficient depends on how the relaxation time changes with energy, and not on its length. The second set of values has scattering in proportion to the density of states, which in doped crystals missed measurements by more, nearly always falling short, and sometimes had the wrong sign.", "The highest power factor is sought among the dopings of 10¹⁷ to 10²¹ per cm³ that give the coefficient the carriers' own sign, and leave the Fermi level within 0.5 eV of the gap.", "Doping only moves the Fermi level in the static crystal's bands, which is crude at 10²¹ per cm³. Phonon drag and polarons are left out, and whether the crystal can be so doped or so heated isn't calculated.", "The remaining notes are on the crystal's structure and ground state.", "The gap in r²SCAN is typically 20 to 30% too narrow, by our tests."], "caution": "Some of these results are doubtful; see the notes after them.", "values": {"net_doping_per_cm3": [1e+18, 1e+19, 1e+20, 1e+21], "seebeck_coefficient_microvolt_per_K": {"300 K": [528, 332, 154, 54], "600 K": [632, 435, 245, 97], "900 K": [696, 498, 304, 132]}, "seebeck_coefficient_with_scattering_by_density_of_states_microvolt_per_K": {"300 K": [467, 272, 102, -16], "600 K": [559, 362, 171, 15], "900 K": [617, 419, 224, 50]}, "conductivity_over_relaxation_time_1e18_per_ohm_m_s": {"300 K": [0.071, 0.7, 6.6, 47], "600 K": [0.058, 0.58, 5.6, 40], "900 K": [0.045, 0.45, 4.3, 33]}, "undoped_seebeck_coefficient_microvolt_per_K": {"900 K": 457}, "undoped_seebeck_coefficient_with_scattering_by_density_of_states_microvolt_per_K": {"900 K": 852}, "undoped_conductivity_over_relaxation_time_1e18_per_ohm_m_s": {"900 K": 0.00029}, "undoped_carriers_of_each_sign_per_cm3": {"900 K": 4600000000000000.0}, "fermi_level_below_the_valence_band_top_eV": {"300 K": [-0.09, -0.03, 0.05, 0.21], "600 K": [-0.25, -0.13, 0.0, 0.18], "900 K": [-0.44, -0.26, -0.08, 0.14]}, "conductivity_mass_in_electron_masses": {"300 K": [0.4, 0.4, 0.42, 0.6], "600 K": [0.48, 0.49, 0.51, 0.7], "900 K": [0.63, 0.63, 0.65, 0.85]}, "seebeck_mass_in_electron_masses": {"300 K": [1.3, 1.3, 1.4, 1.8], "600 K": [1.5, 1.5, 1.5, 1.7], "900 K": [1.6, 1.6, 1.6, 1.7]}, "highest_power_factor_over_relaxation_time_1e10_W_per_m_K2_s": {"300 K": 16, "600 K": 43, "900 K": 61}, "doping_at_that_power_factor_per_cm3": {"300 K": 2e+20, "600 K": 4e+20, "900 K": 6e+20}, "seebeck_coefficient_at_that_power_factor_microvolt_per_K": {"300 K": 127, "600 K": 145, "900 K": 168}, "gap_of_these_bands_eV": 1.82}, "structure": {"cell": {"a": 6.229}, "sites": [["Ir", "4a", 0.254, 0.254, 0.254], ["Sb", "4a", 0.626, 0.626, 0.626], ["Se", "4a", 0.8703, 0.8703, 0.8703]], "relaxed_in": "r²SCAN", "starting_structure": "a calculated one from the Materials Project"}, "ground_state": {"method": "r²SCAN", "program": "dft", "energy_above_hull_meV_per_atom": 0, "magnetic_order": "none"}, "notes_on_the_results": {"notes": ["The bands are r²SCAN's, corrected by a fit to HSE06's own levels at 46 k-points. Near the edges the fit misses a point that is left out of it by about 10 meV, on average.", "The bands have a gap of 1.82 eV, against a gap of 1.41 eV in r²SCAN with spin–orbit coupling.", "Within 0.3 eV of their top, the valence bands have maxima at a point near k = (0.37, 0.33, 0) (12 valleys, in one spin–orbit branch) and at a point near k = (0.37, 0.35, 0) (12 valleys, in one spin–orbit branch, 0.18 eV lower). Here k is in the reciprocal axes of the conventional cell. Valleys with a barrier of under 15 meV between them count as one. Where the coupling parts the spins, a valley that is named for a point may lie beside it.", "The undoped values hang on the gap, and the coefficient above all on the assumption that electrons and holes have the same relaxation time. At 900 K they hold only for a perfect crystal, since a real one's defects can outnumber so few carriers. At 900 K the coefficient can be tens of μV/K off, since the sums count no state over 18 kT from the Fermi level. At 300 and 600 K the gap is too wide for the sums to give them."]}, "run_times": {"this_property": ["r²SCAN+SOC single point with band energies, 6 runs (12 atoms, 54 k-points): from 19 s (bands at 22 k-points) to 83 s (bands at 76 k-points) on 16 vCPUs (Intel Xeon), summing to 5.8 min.", "r²SCAN+SOC single point with band energies, 3 runs (12 atoms, 54 k-points): from 48 s to 52 s (both of those: bands at 4 k-points) on 4 vCPUs (Intel Xeon), summing to 2.5 min.", "Gaussian-process model of a hybrid's correction to the bands, 4 runs: 2 to 3 s each on 4 vCPUs (AMD EPYC), summing to 9 s.", "HSE06+SOC single point with band energies, 7 runs (12 atoms, 3×3×3 k-mesh, bands at 6 k-points, light settings): 2.0 to 3.3 min each on 32 vCPUs (Intel Xeon), summing to 20 min.", "BoltzTraP2, band interpolation and Boltzmann transport (12 atoms, 20 bands, 264 irreducible k-points): 12 s on 4 vCPUs (AMD EPYC).", "BoltzTraP2, band interpolation and search for valleys (12 atoms, 20 bands, 264 irreducible k-points): 8 s on 4 vCPUs (AMD EPYC).", "Together these used 12 vCPU-hours."]}}